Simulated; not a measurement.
{"formula": "Mg3Pd", "space_group": "Cmcm", "property": "orbital make-up of the electronic states", "method": {"name": "r²SCAN, with Löwdin's projections of the states", "program": "our DFT code", "known_error": "In our tests on 61 crystals, our DFT code and VASP agreed within 0.05 eV on a centre and 1 point on a share nine times in ten, but another choice of orbitals often changes a share by 10 to 60% of itself, and typically moves a centre by 0.1 eV, or by 0.3 for an early metal's d and 0.7 for a metal's p."}, "notes": ["Our DFT code projects the states on free atoms' orbitals, made orthogonal by Löwdin's method, and our own script averages over energy, so counts and shares are approximate.", "A shell's centre is the mean energy of the middle 80% of its filled states, over all its element's atoms, and its marks are the means around their 10% and 90% points. Its count includes its share of the bonds, so a formally empty shell has one too.", "Energies are from the Fermi level, and states are counted down to −12 eV. A shell may have gaps between its marks, so its centre is a mean and needn't be a level. Weight in a distant band can pull a mark far out, and the centre too.", "Densities of states are of both spins, and are converged to about 5%, except beside narrow peaks and in dips. Those at the Fermi level are averaged over about 0.1 eV, so beside a steep edge they take in its tail."], "caution": "Some of these results are doubtful; see the notes after them.", "values": {"filled_shells": {"Pd 4d": {"electrons_per_atom": 9.7, "centre_eV": -3.38, "lower_mark_eV": -4.0, "upper_mark_eV": -2.6}}, "states_at_the_fermi_level_per_eV_per_atom": 0.35, "mean_states_per_eV_per_atom_in_ranges_from_the_fermi_level": {"−1.5 to 0 eV": 0.35, "−0.3 to 0 eV": 0.38, "0 to 0.3 eV": 0.33, "0 to 1.5 eV": 0.34}, "shares_at_the_fermi_level_percent": {"Pd 4d": 7, "the rest": 93}, "states_at_the_fermi_level_per_eV_per_atom_of_its_element": {"Pd 4d": 0.093}}, "structure": {"cell": {"a": 3.902, "b": 9.848, "c": 8.205}, "sites": [["Mg", "4c", 0, 0.0531, 0.25], ["Mg", "8f", 0, 0.3531, 0.0614], ["Pd", "4c", 0, 0.7503, 0.25]], "relaxed_in": "r²SCAN", "starting_structure": "a calculated one from the Alexandria database"}, "ground_state": {"method": "r²SCAN", "program": "our DFT code", "energy_above_hull_meV_per_atom": 35, "magnetic_order": "none"}, "notes_on_the_results": {"notes": ["Within 1.5 eV of the Fermi level the density of states, per eV and atom and averaged over about 0.1 eV, is highest (0.39) at +1.40 eV. Within 1.5 eV of the Fermi level it is lowest (0.30) at −1.25 eV.", "The rest of the states lies in shells that aren't named, such as most elements' outer s, or in no orbital, as between the atoms. At the Fermi level it is so large that the named shells are a poor description. Most metals' empty p shells aren't projected on, so their neighbours' counts and shares take in part of that weight.", "The remaining notes are on the crystal's structure and ground state.", "Another structure of this formula, a measured one (COD 8102899) in space group P6_3cm, lies 32 meV per atom below the crystal."]}, "run_times": {"this_property": ["Our DFT code, r²SCAN single point with density of states (8 atoms, 500 k-points, 2,592-point k-mesh for the density of states): 26 s on 16 vCPUs (Intel Xeon)."]}}